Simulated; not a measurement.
{"formula": "TaRhB2", "space_group": "Pnma", "property": "electric field gradients and quadrupole couplings", "method": {"name": "r²SCAN", "program": "dft", "known_error": "In our tests on 74 crystals, 83 quadrupole couplings of various elements lay typically 10% from the measured ones, and within 25% four times in five, though small ones can be far off."}, "notes": ["The gradients are for atoms at rest. Vzz is the tensor's principal value of largest size. A coupling is the size of eQVzz/h, for the isotope's tabulated quadrupole moment Q (Stone, IAEA, INDC(NDS)-0833, 2021). A site's number counts its element's sites in the structure's order.", "Spin–orbit coupling is left out, which can move the gradients at and beside Ta. In our tests it moved some heavy elements' by next to nothing, and Bi's in Bi₂Se₃ by over half."], "caution": "Some of these results are doubtful; see the notes after them.", "structure": {"cell": {"a": 6.305, "b": 3.114, "c": 8.665}, "sites": [["Ta", "4c", 0.1258, 0.25, 0.1232], ["Rh", "4c", 0.4968, 0.25, 0.8727], ["B", "4c", 0.1597, 0.25, 0.8414], ["B", "4c", 0.2532, 0.25, 0.4272]], "relaxed_in": "r²SCAN", "starting_structure": "a calculated one from the Alexandria database"}, "values": {"sites": {"Ta": {"Vzz_1e21_V_per_m2": 15.8, "asymmetry": 0.31, "isotope": "181Ta", "quadrupole_coupling_size_MHz": 1213, "highest_NQR_line_MHz": 257}, "Rh": {"Vzz_1e21_V_per_m2": -3.43, "asymmetry": 0.43}, "B1": {"Vzz_1e21_V_per_m2": 0.65, "asymmetry": 0.13, "Vzz_axis": "at 79° to its shortest bond (to B)", "isotope": "11B", "quadrupole_coupling_size_MHz": 0.633, "highest_NQR_line_MHz": 0.318}, "B2": {"Vzz_1e21_V_per_m2": 0.42, "asymmetry": 0.29, "Vzz_axis": "at 81° to its shortest bond (to B)", "isotope": "11B", "quadrupole_coupling_size_MHz": 0.417, "highest_NQR_line_MHz": 0.211}}}, "ground_state": {"method": "r²SCAN", "program": "dft", "energy_above_hull_meV_per_atom": 113, "magnetic_order": "none"}, "notes_on_the_results": {"notes": ["By Löwdin's projections, B1's p orbital along the axis of Vzz holds 0.87 electrons, and the two across it 0.90 each on average; B2's p orbital along the axis of Vzz holds 0.88 electrons, and the two across it 0.89 each on average. These counts move charge from anions to cations, so they compare only between sites with like neighbours, and to about 0.03 electron. In our tests an imbalance of under 0.2 electron followed the gradient poorly.", "At Ta and Rh, a coarser mesh of k-points may change the gradient by up to a quarter, or by 0.04 × 10²¹ V/m² where it is small."]}, "run_times": {"this_property": ["r²SCAN single point with electric field gradients, 2 runs (16 atoms): 14 s (528 k-points) and 20 s (1,188 k-points) on 16 vCPUs (Intel Xeon).", "r²SCAN single point (16 atoms, 528 k-points): 22 s on 16 vCPUs (Intel Xeon).", "Together these used 15 vCPU-minutes."]}}